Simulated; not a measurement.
{"material": "amorphous Co₆₃Fe₁₉B₁₈", "nominal_atomic_percent": {"B": 18.0, "Co": 63.0, "Fe": 19.0}, "how_its_cells_were_made": "The learned potential PET-OMat-S 1.0 cooled 4 melts of about 100 atoms (starting temperature 2500 to 2800 K) at 68 to 77 K/ps, with its pressure corrected to DFT's, to 45% of their starting temperature, and then to 300 K in a few ps. VASP, in r²SCAN at one k-point, with collinear spin from a ferromagnetic start, then relaxed each glass's atoms and volume at 0 K. So fast a quench leaves more disorder than a real glass has, and the composition may really crystallise or unmix.", "cell": "Number 4 of 4. One cell's values scatter about the glass's.", "atoms_in_the_cell": {"B": 18, "Co": 64, "Fe": 19}, "structure": {"method": "A learned potential's quench, relaxed in r²SCAN by VASP.", "cubic_cell_side_angstrom": 10.072, "positions_angstrom": {"B": [[4.49, 7.1, 1.4], [6.12, 3.86, 9.53], [0.25, 6.45, 4.17], [7.42, 8.01, 3.65], [5.83, 6.66, 6.55], [6.89, 9.5, 0.16], [5.74, 0.82, 0.09], [2.37, 0.79, 8.07], [8.0, 2.61, 1.39], [1.0, 1.44, 5.6], [2.56, 5.94, 6.11], [6.28, 1.98, 3.89], [6.78, 5.27, 0.48], [5.41, 1.66, 7.31], [9.08, 2.41, 8.58], [9.66, 7.81, 1.42], [3.51, 9.32, 4.88], [7.1, 2.88, 5.27]], "Co": [[4.23, 5.0, 2.77], [1.05, 3.41, 5.4], [3.67, 7.78, 6.17], [0.52, 3.66, 9.41], [9.63, 9.04, 3.42], [0.68, 1.79, 7.51], [9.71, 7.94, 7.38], [9.07, 9.1, 9.89], [3.2, 8.96, 8.2], [6.15, 7.3, 0.23], [4.69, 5.16, 0.35], [4.39, 2.67, 3.02], [6.2, 4.19, 3.93], [4.66, 10.02, 6.45], [7.73, 1.44, 9.85], [6.09, 4.6, 6.29], [7.82, 8.67, 1.76], [8.08, 6.12, 6.97], [10.06, 4.56, 3.58], [4.66, 6.02, 4.9], [2.07, 9.93, 6.24], [4.11, 5.75, 7.49], [2.57, 3.84, 1.06], [5.59, 8.71, 2.3], [2.12, 9.64, 3.46], [9.0, 7.63, 5.17], [1.16, 7.45, 2.66], [9.72, 9.89, 5.71], [0.42, 5.78, 6.06], [5.61, 8.32, 4.72], [0.88, 9.51, 8.43], [8.16, 2.56, 3.43], [2.98, 8.55, 1.39], [4.98, 0.39, 3.94], [1.94, 4.27, 7.37], [2.67, 6.14, 1.56], [3.71, 7.13, 9.52], [8.97, 2.11, 5.8], [5.15, 2.39, 5.52], [8.9, 0.81, 1.83], [6.42, 0.06, 8.26], [0.36, 5.43, 1.16], [8.17, 3.9, 9.8], [2.45, 2.53, 9.16], [7.54, 10.06, 3.85], [2.5, 0.22, 10.06], [4.79, 9.17, 10.02], [7.24, 8.57, 6.4], [5.36, 7.98, 7.94], [3.04, 2.17, 6.8], [2.16, 5.74, 4.19], [7.65, 7.94, 8.6], [9.48, 3.98, 7.34], [6.25, 3.6, 1.59], [0.2, 1.28, 9.91], [8.2, 4.67, 2.14], [1.86, 7.02, 7.71], [8.44, 6.51, 0.41], [8.84, 6.72, 2.91], [4.15, 0.55, 1.76], [4.69, 3.5, 8.09], [6.49, 1.17, 1.99], [6.38, 5.62, 8.51], [4.29, 1.03, 8.72]], "Fe": [[4.49, 2.58, 0.44], [1.19, 7.62, 10.0], [2.89, 1.53, 4.51], [9.86, 5.89, 8.67], [6.31, 6.31, 2.47], [0.02, 3.05, 1.62], [3.64, 7.6, 3.45], [0.78, 9.62, 1.48], [8.45, 4.44, 5.22], [7.02, 6.35, 4.82], [2.1, 3.61, 3.25], [2.08, 1.65, 1.78], [8.71, 0.37, 7.85], [3.58, 4.05, 5.37], [1.43, 7.93, 5.19], [6.93, 0.81, 5.93], [0.26, 1.38, 3.67], [2.28, 5.31, 9.38], [7.15, 2.89, 7.61]]}}, "density": {"method": "The volume that VASP's r²SCAN gave after the learned potential's quench.", "known_error": "Against 31 measured amorphous metals it was 3% high on average, and its root-mean-square error in a change was 9%.", "g_per_cm3": 8.17}}